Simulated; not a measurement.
{"formula": "TaCoAu2", "space_group": "P4mm", "property": "magnetocrystalline anisotropy and orbital moments", "method": {"name": "r²SCAN with spin–orbit coupling, in the projected form, by second variation, summed by tetrahedra", "program": "dft", "known_error": "On 20 ferromagnetic metals in our tests, given their measured structures and orders, it had the measured easy direction for 16 and the anisotropy constant within a factor of two for 10, but another order can reverse its sign. r²SCAN has no unique form for spins that can tilt. On 60 random magnets with small cells, in the DFT code but with smearing, older PAW data and coarser k-meshes, the spin–orbit part in its multicollinear form, which we trust less, differed from the projected form's by a median of 21%, and had the other sign for 6. In the projected form, second variation came within 10% of self-consistent runs for 56 of the 58 of those that had both."}, "notes": ["In the calculated order, spins are opposed in all of the Co–Co pairs at 3.22 Å and in none at 4.55 Å. The real crystal's pattern can be another.", "The anisotropy is for 0 K, and includes the dipolar energy. We haven't tested the orbital moments against measurements.", "The remaining notes are on the crystal's structure and ground state.", "r²SCAN puts the magnetic metals Cr, Fe and Co too low in energy beside many of their compounds, so one that has been made can seem unstable, most of all where that element is among its competing phases.", "r²SCAN can give a metal moments that are too large, or that the real one lacks, and can choose the wrong order."], "caution": "Some of these results are doubtful; see the notes after them.", "values": {"anisotropy_constant_MJ_per_m3": 0.27, "anisotropy_energy_meV_per_magnetic_atom": 0.11, "easy_axis": "c", "direction_is_clear_of_the_k_point_error": true, "orbital_moments_μB": {"spins along c": {"Co": 0.103}, "spins along a": {"Co": 0.088}}}, "structure": {"cell": {"a": 3.215, "c": 6.188}, "sites": [["Ta", "1a", 0, 0, 0], ["Co", "1b", 0.5, 0.5, 0.2128], ["Au", "1a", 0, 0, 0.4545], ["Au", "1b", 0.5, 0.5, 0.7328]], "relaxed_in": "r²SCAN", "starting_structure": "a calculated one from the Alexandria database"}, "ground_state": {"method": "r²SCAN", "program": "dft", "energy_above_hull_meV_per_atom": 89, "magnetic_order": "antiferromagnetic"}, "notes_on_the_results": {"notes": ["Spin–orbit coupling is added to the collinear state by second variation. In r²SCAN the spin moments within atomic spheres are Co ±1.80 μB.", "The easy axis is c. Spins at right angles to it, along a, cost 0.109 meV per magnetic atom more, so K = 0.273 MJ/m³, to within about 0.055 from the k-points and how they are summed.", "In meV per magnetic atom, the energy along a less that along c is made of +0.100 from spin–orbit coupling in second variation with smearing, +0.000 from removing the smearing and +0.009 from the dipolar fields between the atoms (without a sample's shape). Half the change in each element's spin–orbit energy is Ta +0.591, Co +0.115, Au −0.500. That splits what two elements cause together equally between them, and would add up to the first part if second order were exact.", "Orbital moments are means over a site's atoms, projected on orthogonalised (Löwdin) atomic orbitals, in second variation, and positive where parallel to the atom's spin.", "The elements' parts nearly cancel, so second variation may be far off a self-consistent result.", "The dipolar part is summed over the spin density of the run without spin–orbit coupling. It leaves out each atom's field on itself, taking an atom to be all the points that lie nearest to it.", "In its projected form, r²SCAN sees the spin density only along the direction that is being tested, so a tilt of the spins away from that direction has no exchange field.", "By the DFT code's own check, second variation's spin–orbit part may be off even in sign, through terms of higher order in the coupling or too coarse a k-mesh.", "The finest k-mesh has 10,368 points. The directions' energies are summed on it by tetrahedra, which have no smearing but converge more slowly with the k-mesh. The density, the spin and orbital moments and the elements' shares have a Gaussian smearing of 0.1 eV. The PAW data and the cutoff, of 561 eV, are the defaults of the DFT code."]}, "run_times": {"this_property": ["r²SCAN single point (8 atoms, 384 k-points, spin-polarised): 59 s on 4 vCPUs (Intel Xeon).", "NumPy and SciPy, dipolar sum over the spin density: 6 s on 4 vCPUs (Intel Xeon).", "r²SCAN single point with force-theorem magnetic anisotropy, continued from the converged state, 2 runs (8 atoms, 384 k-points, spin-polarised): 9.5 min (3,072-point k-mesh for the non-self-consistent bands) and 19 min (10,368-point k-mesh for the non-self-consistent bands) on 4 vCPUs (Intel Xeon).", "Together these used 2.0 vCPU-hours."]}}